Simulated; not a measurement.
{"formula": "SiO2", "space_group": "P3_221", "property": "large polarons", "method": {"name": "r²SCAN, by Fröhlich's model and Feynman's solution of it, from the band masses, the Born charges and the vibrations at Γ", "program": "dft", "known_error": "In our tests on six simple semiconductors and halides, the electrons' coupling lay within 20% of the value that follows from measurements in five (listed by Devreese, arXiv:cond-mat/0004497) and was half of it in CuCl (whose measured phonon we took from memory), and holes, edges of d or f bands and compounds of Pb, Bi or Po weren't tested."}, "notes": ["Masses are in electron masses, at the polar phonons' energy from each band edge, and α is the Fröhlich coupling. The model leaves out short-range forces, which can trap a carrier whatever its α.", "The remaining notes are on the crystal's structure and ground state.", "The gap in r²SCAN is typically 20 to 30% too narrow, by our tests."], "values": {"electron_frohlich_coupling": 1.62, "electron_polaron_binding_meV": 174, "electron_polaron_mass_m_e": 0.68, "hole_frohlich_coupling": null, "hole_polaron_binding_meV": null, "hole_polaron_mass_m_e": null, "mean_longitudinal_polar_phonon_meV": 105}, "structure": {"cell": {"a": 4.922, "c": 5.417}, "sites": [["Si", "3a", 0.4692, 0, "2/3"], ["O", "6c", 0.1446, 0.7313, 0.5485]], "relaxed_in": "r²SCAN", "starting_structure": "a measured one from the Crystallography Open Database"}, "ground_state": {"method": "r²SCAN", "program": "dft", "energy_above_hull_meV_per_atom": 0, "magnetic_order": "none"}, "notes_on_the_results": {"notes": ["ε∞ is 2.38 and ε₀ is 4.46, and 1/ε∞ − 1/ε₀, as a mean over directions, is 0.196. The longitudinal polar modes that screen most lie between 60 and 154 meV.", "Electrons, at Γ: the conductivity mass is 0.50, and α uses ⟨√m⟩² = 0.50. Summed over the polar modes, α is 1.62, and with a mean phonon of 105 meV the length √(ħ/2mω) is 8.5 Å. The polaron is bound by 174 meV, and its mass is 0.68.", "Holes, at K: the conductivity mass is 4.3, and α uses ⟨√m⟩² = 6.1. Summed over the polar modes, α is 5.63, and with a mean phonon of 105 meV the length √(ħ/2mω) is 2.4 Å. The polaron is bound by 654 meV, and its mass is 150. With the band's anisotropy, the coupling is taken to add to the polaron's mass as α = 8.12 would in a round band. By direction and band, the masses run from about 1.6 to 14 or more, so one mass stands for them only roughly. The polaron's binding and mass are unsure, since so strongly coupled a carrier may well trap itself and hop, which a large polaron's model doesn't describe. None of these numbers for the holes counts as a value, since in r²SCAN another valley, or a flat stretch of the band, lies within 0.05 eV of their edge, and the model leaves that out."]}, "run_times": {"this_property": ["r²SCAN DFPT Γ-point phonons, permittivity and Born charges with their ground state (9 atoms, 5×5×5 k-mesh): 54 s on 16 vCPUs (Intel Xeon).", "r²SCAN single point with band energies, 6 runs (9 atoms, 5×5×5 k-mesh): from 2 s (bands at 1 k-point) to 6 s (bands at 71 k-points) on 4 vCPUs (AMD EPYC), summing to 23 s.", "Together these used 16 vCPU-minutes."]}}